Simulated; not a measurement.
{"formula": "Li5NpN4", "space_group": "Immm", "property": "Bader charges", "method": {"name": "r²SCAN, with Bader's analysis of the density", "program": "our DFT code", "known_error": "In our tests on over 100 crystals, our DFT code's and VASP's mean charges of an element differed by 0.01 e in the median, and by about 0.3 e at most, in perchlorates, where our DFT code's match a calculation with all the electrons."}, "notes": ["Sites are numbered by element in the order of the structure's list, and are given only where an element's atoms differ by 0.05 e or more.", "A Bader charge is not an oxidation state: in a salt it's usually smaller, and in an alloy it also counts how the atoms share the space.", "Our own script averages the atoms' charges, and gives any maximum of the density on a bond between two like atoms of a non-metal or metalloid to those atoms.", "The values leave out spin–orbit coupling.", "The remaining notes are on the crystal's structure and ground state.", "The ground state's two gaps alone don't show whether spin–orbit coupling has inverted the bands.", "With spin–orbit coupling a gap in r²SCAN is usually too narrow, unless the bands are inverted, so it needn't be nearer the real one than the gap without."], "structure": {"cell": {"a": 3.412, "b": 5.699, "c": 10.999}, "sites": [["Li", "2a", 0, 0, 0], ["Li", "8l", 0, 0.2275, 0.3207], ["Np", "2d", 0.5, 0, 0.5], ["N", "4h", 0, 0.2349, 0.5], ["N", "4j", 0.5, 0, 0.3169]], "relaxed_in": "r²SCAN", "starting_structure": "a calculated one from the Alexandria database"}, "values": {"mean_charges_e": {"Li": 0.87, "Np": 2.27, "N": -1.65}, "charges_of_unlike_sites_e": {"N1": -1.57, "N2": -1.73}, "mean_basin_volumes_Å3": {"Li": 3.3, "Np": 14.3, "N": 19.0}}, "ground_state": {"method": "r²SCAN", "program": "our DFT code", "energy_above_hull_meV_per_atom": 69, "magnetic_order": "none"}, "notes_on_the_results": {"notes": ["The remaining notes are on the crystal's structure and ground state.", "At its size, the gap in r²SCAN is typically 20 to 40% too narrow, by our tests, and can be under half the real one."]}, "run_times": {"this_property": ["Our DFT code, r²SCAN single point with Bader charges (10 atoms, 432 k-points): 18 s on 4 vCPUs (Intel Xeon)."]}}